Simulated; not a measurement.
{"formula": "Sr2Al2SiO7", "space_group": "P2_1", "property": "effective masses", "method": {"name": "r²SCAN without spin–orbit coupling or phonons, as the bare bands' conductivity masses, averaged over each edge's carriers at 300 K", "program": "The DFT code and BoltzTraP2 26.3.1", "known_error": "We have no test on bands as narrow as its holes', whose masses depend strongly on the functional, and whose real carriers often hop as small polarons, while in our tests the electrons' masses of 12 semiconductors were 8% off HSE06's."}, "notes": ["A carrier's mass is the harmonic mean over directions.", "The distance to the next band is the least at one k-point, among the states within 0.1 eV of the edge.", "Coordinates of k are in the reciprocal axes of the conventional cell.", "The remaining notes are on the crystal's structure and ground state.", "The gap in r²SCAN is typically 20 to 30% too narrow, by our tests."], "values": {"electron_mass_mₑ": 0.45, "electron_masses_by_direction_mₑ": {"at 4° from c": 0.43, "along b": 0.44, "at 4° from the normal to the bc plane": 0.48}, "electron_density_of_states_mass_mₑ": 0.44, "effective_density_of_conduction_states_at_300_K_per_cm3": 7.4e+18, "conduction_bottom_at": "Γ", "distance_to_the_next_conduction_band_eV": 1.89, "hole_mass_mₑ": 6.6, "hole_masses_by_direction_mₑ": {"at 5° from a": 4.0, "along b": 5.6, "at 5° from the normal to the ab plane": 48}, "hole_density_of_states_mass_mₑ": 8.0, "effective_density_of_valence_states_at_300_K_per_cm3": 5.7e+20, "valence_top_at": "zone-boundary point k = (0.5, 0, 0)", "distance_to_the_next_valence_band_eV": 0.0}, "structure": {"cell": {"a": 5.268, "b": 7.836, "c": 7.846, "beta": 89.62}, "sites": [["Sr", "2a", 0.0042, 0, 0.0976], ["Sr", "2a", 0.0164, 0.6779, 0.4224], ["Al", "2a", 0.4669, 0.4763, 0.6074], ["Al", "2a", 0.499, 0.3344, 0.2466], ["Si", "2a", 0.4571, 0.1924, 0.8915], ["O", "2a", 0.2077, 0.9774, 0.388], ["O", "2a", 0.2392, 0.6932, 0.1045], ["O", "2a", 0.3141, 0.6655, 0.6788], ["O", "2a", 0.3186, 0.42, 0.4139], ["O", "2a", 0.3196, 0.2529, 0.0718], ["O", "2a", 0.3274, 0.0066, 0.8467], ["O", "2a", 0.3386, 0.3222, 0.7499]], "relaxed_in": "r²SCAN", "starting_structure": "a calculated one from the Materials Project"}, "ground_state": {"method": "r²SCAN", "program": "dft", "energy_above_hull_meV_per_atom": 0, "magnetic_order": "none"}, "run_times": {"this_property": ["r²SCAN single point with band energies, 6 runs (24 atoms, 24 k-points): from 13 s (bands at 46 k-points) to 34 s (bands at 320 k-points) on 16 vCPUs (AMD EPYC), summing to 2.5 min.", "r²SCAN single point with band energies (24 atoms, 24 k-points, bands at 1 k-point): 26 s on 4 vCPUs (Intel Xeon).", "BoltzTraP2, band interpolation and Boltzmann transport (24 atoms, 5 bands, 560 irreducible k-points): 15 s on 4 vCPUs (AMD EPYC).", "Together these used 43 vCPU-minutes."]}}